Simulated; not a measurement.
{"formula": "Sc2NiGa5", "space_group": "I4/mmm", "property": "magnetic ground state among collinear orders", "method": {"name": "r²SCAN", "program": "dft", "known_error": "On metals of V to Ni other than oxides and halides in our tests, it told rightly whether a magnet has a net moment or is an antiferromagnet in 82 of 96, made strong magnets' net moments 14% too large on average, and gave moments to 13 of 22 that have no magnetic order. Its competing phases and elements may have used any of our builds. Put on one zero, their energies agreed within 0.13 meV per atom in nine of ten, but about one magnetic run in fifty ended in another state."}, "notes": ["The moments are spins alone, and a site's is that within a sphere whose radius is about 0.4 of its atom's shortest bond.", "Plain r²SCAN's moments in the antiferromagnetic metals that we tested were about right where the measured ones are large, but 1 to 2 μB too high where those are about 2 μB or less. Plain r²SCAN also gives moments, small or large, to many metals that have no magnetic order."], "caution": "Some of these results are doubtful; see the notes after them.", "values": {"magnetic_order": "antiferromagnetic", "kind_of_order_is_decided_in_this_method": false, "net_moment_μB_per_formula_unit": 0.0, "site_moments_μB": {"Ni": [0.33, -0.33]}, "list_of_orders": [{"order": "the ground state's order (spins opposed in 2/3 of the Ni–Ni pairs at 5.65 Å)", "energy_meV_per_magnetic_atom": -2.9}, {"order": "no moments", "energy_meV_per_magnetic_atom": 0}]}, "structure": {"cell": {"a": 5.648, "c": 8.005}, "sites": [["Sc", "4c", 0, 0.5, 0], ["Ni", "2a", 0, 0, 0], ["Ga", "2b", 0, 0, 0.5], ["Ga", "8f", 0.25, 0.25, 0.25]], "relaxed_in": "r²SCAN", "starting_structure": "a calculated one from the Alexandria database"}, "ground_state": {"method": "r²SCAN", "program": "dft", "energy_above_hull_meV_per_atom": 113}, "notes_on_the_results": {"notes": ["By their coarse meshes of k-points, the list's energies can be several meV off.", "The magnetic order is undecided, since the lowest states are too close to rank with confidence. The values are for one of them. Spins are opposed in 2/3 of the Ni–Ni pairs at 5.65 Å and in none at 7.99 Å. The spins form alternating (001) layers, 4.0 Å apart. Only some starts reach its moments, and DFT often gives such a metal moments that the real one lacks, so this one's may not be real.", "This is the lowest state found from six collinear starts. The list's distances and energies, per Ni, are from rougher runs with fewer k-points, on the structure relaxed from parallel spins. With the full k-points, and relaxed only where that promised a gain, this state lies 3.8 meV per Ni below the state without moments. Relaxing this order promised next to no gain, so its structure is the one to which the parallel start relaxed."]}}